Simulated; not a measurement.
{"formula": "CeOs4P12", "space_group": "Im-3", "property": "Mössbauer parameters", "of": {"nucleus": "189Os"}, "method": {"name": "r²SCAN", "program": "dft", "known_error": "These runs use the DFT code's usual PAW data, as the ground state did."}, "notes": ["The parameters are for atoms at rest. Velocities are for the γ ray of 36.2 keV. The coupling is eQVzz, for the ground level's tabulated quadrupole moment Q of +860 mb (Stone, IAEA, INDC(NDS)-0833, 2021).", "The hyperfine field rests on the calculated magnetic order, leaves out its orbital and dipolar parts, which can be as large, and isn't given as a value. It has hardly been tested at this nucleus, and may be several times off.", "The isomer shift is against a source of ¹⁸⁹Ir, from the density at the nucleus by a straight line that is fitted to the measured shifts of 5 sites. So few sites, none of them in an alloy, make the known error itself unsure, and three of them are complex ions, which we calculated in salts of our own choice. We haven't compared this nucleus's calculated couplings with measured ones.", "Spin–orbit coupling is left out, which can move the gradients at and beside Ce and Os. In our tests it moved some heavy elements' by next to nothing, and Bi's in Bi₂Se₃ by over half.", "The gradients are those of the magnetic state, whose order, uneven filling of the orbitals or slight distortion can give a site a gradient or an asymmetry that the structure's symmetry forbids.", "The remaining notes are on the crystal's structure and ground state.", "r²SCAN leaves the 4f electron of trivalent Ce at the Fermi level, which can make an insulator a metal. A partly filled 4f shell has several states in r²SCAN, and a calculation can end in one that is up to 0.1 eV per atom above the lowest.", "In our tests on intermetallic compounds and pnictides of trivalent Ce, HSE06 closed so narrow a gap in about half, and widened it in most others. So the gap in r²SCAN can be too wide as well as too narrow, and the crystal may be a metal.", "r²SCAN can choose the wrong magnetic order, or give one to a crystal that really has none."], "caution": "The crystal's structure or ground state is in some doubt; see the notes after the results.", "values": {"sites": {"Os": {"isomer_shift_mm_per_s": -0.03, "quadrupole_coupling_mm_per_s": 11.36, "Vzz_1e21_V_per_m2": 16.0, "asymmetry": 0, "Vzz_axis": "along ⟨111⟩", "contact_hyperfine_field_T": null}}}, "structure": {"cell": {"a": 8.09}, "sites": [["Ce", "2a", 0, 0, 0], ["Os", "8c", 0.25, 0.25, 0.25], ["P", "24g", 0, 0.1432, 0.3557]], "relaxed_in": "r²SCAN", "starting_structure": "a calculated one from the Materials Project"}, "ground_state": {"method": "r²SCAN", "program": "dft", "energy_above_hull_meV_per_atom": 0, "magnetic_order": "antiferromagnetic"}, "notes_on_the_results": {"notes": ["At Os the calculation gives a contact hyperfine field of zero.", "By Löwdin's projections in the DFT code, Os's d orbitals hold 7.19 electrons, and dxy + dx²−y² − (dxz + dyz)/2 − dz² is +0.02, with z along the axis of Vzz. These counts move charge from anions to cations, so they compare only between sites with like neighbours, and to about 0.03 electron. A positive imbalance makes Vzz more positive, but uneven p orbitals, which aren't counted, often outweigh it.", "The remaining notes are on the crystal's structure and ground state.", "The ground state's band edges weren't searched for again with spin–orbit coupling, so its gap with that may be too wide."]}, "run_times": {"this_property": ["r²SCAN single point with electric field gradients (34 atoms, 108 k-points, spin-polarised): 1.8 min on 4 vCPUs (Intel Xeon).", "r²SCAN single point (34 atoms, 108 k-points, spin-polarised): 30 s on 16 vCPUs (AMD EPYC).", "Together these used 15 vCPU-minutes."]}}